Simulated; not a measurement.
{"formula": "ZrIrPdGa", "space_group": "I-4m2", "property": "orbital make-up of the electronic states", "method": {"name": "r²SCAN, with Löwdin's projections of the states", "program": "our DFT code", "known_error": "In our tests on 61 crystals, our DFT code and VASP agreed within 0.05 eV on a centre and 1 point on a share nine times in ten, but another choice of orbitals often changes a share by 10 to 60% of itself, and typically moves a centre by 0.1 eV, or by 0.3 for an early metal's d and 0.7 for a metal's p."}, "notes": ["Our DFT code projects the states on free atoms' orbitals, made orthogonal by Löwdin's method, and our own script averages over energy, so counts and shares are approximate.", "A shell's centre is the mean energy of the middle 80% of its filled states, over all its element's atoms, and its marks are the means around their 10% and 90% points. Its count includes its share of the bonds, so a formally empty shell has one too.", "Energies are from the Fermi level, and states are counted down to −12 eV, or −17 for Zr 4d, Ga 4s and Ga 4p. A shell may have gaps between its marks, so its centre is a mean and needn't be a level. Weight in a distant band can pull a mark far out, and the centre too.", "Densities of states are of both spins, and are converged to about 5%, except beside narrow peaks and in dips. Those at the Fermi level are averaged over about 0.1 eV, so beside a steep edge they take in its tail.", "The rest of the states lies in shells that aren't named, such as most elements' outer s, or in no orbital, as between the atoms. Most metals' empty p shells aren't projected on, so their neighbours' counts and shares take in part of that weight.", "These states are calculated without spin–orbit coupling, which would split Ir 5d."], "structure": {"cell": {"a": 4.116, "c": 7.55}, "sites": [["Zr", "2a", 0, 0, 0], ["Ir", "2c", 0, 0.5, 0.25], ["Pd", "2d", 0, 0.5, 0.75], ["Ga", "2b", 0, 0, 0.5]], "relaxed_in": "r²SCAN", "starting_structure": "a calculated one from the Alexandria database"}, "values": {"filled_shells": {"Zr 4d": {"electrons_per_atom": 3.0, "centre_eV": -3.3, "lower_mark_eV": -6.3, "upper_mark_eV": -0.7}, "Ir 5d": {"electrons_per_atom": 8.0, "centre_eV": -3.14, "lower_mark_eV": -5.1, "upper_mark_eV": -1.7}, "Pd 4d": {"electrons_per_atom": 9.2, "centre_eV": -4.06, "lower_mark_eV": -5.5, "upper_mark_eV": -2.3}, "Ga 4s": {"electrons_per_atom": 1.2, "centre_eV": -7.41, "lower_mark_eV": -9.0, "upper_mark_eV": -2.2}, "Ga 4p": {"electrons_per_atom": 2.4, "centre_eV": -3.76, "lower_mark_eV": -6.2, "upper_mark_eV": -0.8}}, "states_at_the_fermi_level_per_eV_per_atom": 0.18, "mean_states_per_eV_per_atom_in_ranges_from_the_fermi_level": {"−1.5 to 0 eV": 0.36, "−0.3 to 0 eV": 0.23, "0 to 0.3 eV": 0.28, "0 to 1.5 eV": 0.47}, "shares_at_the_fermi_level_percent": {"Zr 4d": 32, "Pd 4d": 20, "Ir 5d": 18, "Ga 4p": 17, "Ga 4s": 2, "the rest": 11}, "states_at_the_fermi_level_per_eV_per_atom_of_its_element": {"Zr 4d": 0.23, "Ir 5d": 0.13, "Pd 4d": 0.15, "Ga 4s": 0.012, "Ga 4p": 0.12}}, "ground_state": {"method": "r²SCAN", "program": "our DFT code", "energy_above_hull_meV_per_atom": 64, "magnetic_order": "none"}, "notes_on_the_results": {"notes": ["Within 1.5 eV of the Fermi level the density of states, per eV and atom and averaged over about 0.1 eV, is highest (1.24) at +0.40 eV. It stays above half of that from +0.28 to +0.62 eV. Within 1.5 eV of the Fermi level it is lowest (0.14) at +1.00 eV."]}, "run_times": {"this_property": ["Our DFT code, r²SCAN single point with density of states (4 atoms, 10×10×10 k-mesh, 18×18×18 k-mesh for the density of states): 40 s on 4 vCPUs (AMD EPYC)."]}}